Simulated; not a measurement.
{"formula": "Ti2PdBi", "space_group": "P-3m1", "property": "altermagnetism and spin splitting", "method": {"name": "r²SCAN+rVV10", "program": "dft", "known_error": "Its classing of a given order agreed with a second analysis for all 137 antiferromagnets in our tests, so it is as sure as the calculated order and structure."}, "notes": ["The values leave out spin–orbit coupling.", "The remaining notes are on the crystal's structure and ground state.", "r²SCAN+rVV10 can give a metal moments that are too large, or that the real one lacks, and can choose the wrong order."], "caution": "The crystal's structure or ground state is in some doubt; see the notes after the results.", "values": {"is_altermagnet": false, "largest_spin_moment_within_a_sphere_μB": 0.82}, "structure": {"cell": {"a": 4.467, "c": 9.667}, "sites": [["Ti", "2c", 0, 0, 0.1525], ["Ti", "2d", "1/3", "2/3", 0.046], ["Pd", "2d", "1/3", "2/3", 0.7779], ["Bi", "2d", "1/3", "2/3", 0.3532]], "relaxed_in": "r²SCAN+rVV10", "starting_structure": "a calculated one from the Alexandria database"}, "ground_state": {"method": "r²SCAN+rVV10", "program": "dft", "energy_above_hull_meV_per_atom": 69, "magnetic_order": "antiferromagnetic", "kind_of_order_is_decided_in_this_method": false}, "notes_on_the_results": {"notes": ["In the calculated order, spins are parallel out to 8.93 Å, and opposed in all of the Ti2–Ti2 pairs at 9.15 Å and in none at 9.34 Å. An element's sites are numbered as they come in the structure. The real crystal's pattern can be another.", "It isn't an altermagnet, since a translation takes one spin's atoms to the other's, which makes the two spins' bands the same at every k-point. None of the orders that were searched is one.", "The remaining notes are on the crystal's structure and ground state.", "The magnetic order is undecided, since the lowest states are too close to rank with confidence."]}}